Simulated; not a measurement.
{"formula": "TiCoSb", "space_group": "F-43m", "property": "sound speeds, the Debye temperature, and rough estimates of the thermal conductivity", "method": {"name": "Christoffel's equation for sound, starting from the crystal as relaxed in LDA", "program": "dft", "run_in": "LDA", "by_quantity": ["Debye temperature, longitudinal speed of sound, transverse speed of sound: LDA, from the elastic constants"], "in_general": "The elastic constants, from strained cells in the ground state's own method, give the speeds and the Debye temperature. Cahill's model gives the conductivity of a glass, and Slack's formula a rough one for the crystal, with no scattering calculated and the anharmonicity guessed from Poisson's ratio. In our test on 51 measured crystals, with r²SCAN's elastic constants, Slack's was typically off by a factor of 2.6, either way. The ground state's own program gives the stresses. Our own scripts fit the elastic constants to them, and apply the published formulas."}, "structure": {"cell": {"a": 5.765}, "sites": [["Ti", "4a", 0, 0, 0], ["Co", "4c", 0.25, 0.25, 0.25], ["Sb", "4b", 0.5, 0.5, 0.5]], "relaxed_in": "LDA", "starting_structure": "a calculated one from the Materials Project"}, "values": {"longitudinal_sound_speed_of_a_polycrystal_in_km/s": 5.97, "shear_sound_speed_of_a_polycrystal_in_km/s": 3.28, "Debye_mean_of_the_sound_speeds_in_km/s": 3.65, "highest_sound_speed_in_any_direction_in_km/s": 6.2, "lowest_sound_speed_in_any_direction_in_km/s": 3.09, "acoustic_impedance_of_a_polycrystal_in_MRayl": 47.3, "Debye_temperature_from_the_elastic_constants_in_K": 432, "least_lattice_thermal_conductivity_at_300_K_by_Cahill's_model_in_W/(m_K)": 0.96, "lattice_thermal_conductivity_at_300_K_by_Slack's_formula_in_W/(m_K)": 27.7}, "notes_on_the_results": {"notes": ["Sound, from the elastic constants by the DFT code's LDA: in a polycrystal 5.97 km/s lengthwise and 3.28 in shear, from a bulk modulus of 168 GPa, a shear modulus of 85.3 GPa and a density of 7.92 g/cm³. Its acoustic impedance is 47.3 MRayl.", "The three waves' speeds in km/s are 6.20, 3.09 and 3.09 along a. Over all directions they range from 3.09 to 6.20.", "Debye temperature: 432 K, from a mean speed of 3.65 km/s, which is over the single crystal's directions and weights the slowest waves most.", "Cahill's model gives 0.96 W/(m K) at 300 K for the conductivity that its lattice would have as a glass, which is roughly the least that it could have.", "Slack's formula gives 28 W/(m K) at 300 K, for 3 atoms in the primitive cell and a Grüneisen parameter of 1.67, which is only guessed from Poisson's ratio, 0.28. No scattering of phonons was calculated."]}, "run_times": {"this_calculation": ["LDA relaxation in a fixed cell for the elastic constants, 2 runs (3 atoms, 7×7×7 k-mesh, 4 steps): 7 s each on 4 vCPUs (AMD EPYC)."]}}